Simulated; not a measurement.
{"formula": "MgFeCoP2", "space_group": "I-4m2", "property": "electric field gradients and quadrupole couplings", "method": {"name": "r²SCAN", "program": "dft", "known_error": "In our tests on 74 crystals, 83 quadrupole couplings of various elements lay typically 10% from the measured ones, and within 25% four times in five, though small ones can be far off."}, "notes": ["The gradients are for atoms at rest. Vzz is the tensor's principal value of largest size. A coupling is the size of eQVzz/h, for the isotope's tabulated quadrupole moment Q (Stone, IAEA, INDC(NDS)-0833, 2021).", "The remaining notes are on the crystal's structure and ground state.", "r²SCAN puts the magnetic metals Cr, Fe and Co too low in energy beside many of their compounds, so one that has been made can seem unstable, most of all where that element is among its competing phases."], "caution": "Some of these results are doubtful; see the notes after them.", "structure": {"cell": {"a": 3.722, "c": 9.061}, "sites": [["Mg", "2a", 0, 0, 0], ["Fe", "2c", 0, 0.5, 0.25], ["Co", "2d", 0, 0.5, 0.75], ["P", "4e", 0, 0, 0.3763]], "relaxed_in": "r²SCAN", "starting_structure": "a calculated one from the Alexandria database"}, "values": {"sites": {"Mg": {"Vzz_1e21_V_per_m2": -0.65, "asymmetry": 0.0, "isotope": "25Mg", "quadrupole_coupling_size_MHz": 3.11, "highest_NQR_line_MHz": 0.934}, "Fe": {"Vzz_1e21_V_per_m2": -3.16, "asymmetry": 0.0}, "Co": {"Vzz_1e21_V_per_m2": -3.84, "asymmetry": 0.0, "Vzz_axis": "along c", "isotope": "59Co", "quadrupole_coupling_size_MHz": 39.0, "highest_NQR_line_MHz": 8.35}, "P": {"Vzz_1e21_V_per_m2": 2.39, "asymmetry": 0.6}}}, "ground_state": {"method": "r²SCAN", "program": "dft", "energy_above_hull_meV_per_atom": 59, "magnetic_order": "none"}, "notes_on_the_results": {"notes": ["By Löwdin's projections, Co's d orbitals hold 8.11 electrons, and dxy + dx²−y² − (dxz + dyz)/2 − dz² is −0.22, with z along the axis of Vzz. These counts move charge from anions to cations, so they compare only between sites with like neighbours, and to about 0.03 electron. A positive imbalance makes Vzz more positive, but uneven p orbitals, which aren't counted, often outweigh it.", "At Mg, Fe and P, a coarser mesh of k-points may change the gradient by up to a quarter, or by 0.04 × 10²¹ V/m² where it is small."]}, "run_times": {"this_property": ["r²SCAN single point with electric field gradients, 2 runs (5 atoms): 17 s (3,087 k-points) and 36 s (6,561 k-points) on 4 vCPUs (AMD EPYC).", "r²SCAN single point (5 atoms, 1,600 k-points): 17 s on 4 vCPUs (AMD EPYC).", "Together these used 4.7 vCPU-minutes."]}}